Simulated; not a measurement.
{"material": "amorphous SiO₂/largely crystalline HfO₂ with an oxide layer of 75% C and 25% Ag", "family": "dipole layers between amorphous silica and largely crystalline hafnia", "design": {"dopant": "C", "codopant": "Ag", "share": 25}, "added_cations_1e14_per_cm2": {"Ag": 1.81, "C": 5.44}, "method": "Learned potentials made this structure. NEP89 quenched the two films, and PET-MAD relaxed them, and then, with every mass set to 25 u, melted the middle of the stack at 5000 K, held it at 3200 K for 4.5 ps, cooled it to 1400 K in 9 ps and then to 100 K, and relaxed it. r²SCAN at 500 eV (PAW, Γ point, dipole correction) then relaxed it for up to 12 steps, towards 0.12 eV/Å. Atoms tagged 0 stayed where the potentials put them, and those tagged 2 moved as one body. The undoped stacks' and crystalline oxides' values were calculated beforehand in the DFT code, with the same PAW files. A threshold shift is the vacuum step of a blank, which is the same stack with a layer of HfO₂, less this stack's. In trials with C alone, no chain of bonds joined the silica to the hafnia in 12 of 16 cells. The shift of such a cell is that of two separate faces with the oxide between them, and not of a bonded gate stack. About half of the carbon was free CO₂.", "check_against_measurements": "This method missed its check: for six elements, differences between mean shifts were 0.32 V off, where 0.25 was allowed and predicting no change gives 0.44. That supports a large change's direction, and not its size. The other quantities are unchecked. No measured shift was compared for Ag. No measured shift was compared for C.", "limits": "There is no silicon channel, gate metal or fixed charge, and the layer was put at the interface by hand. The potentials have no explicit long-range electrostatics. PET-MAD's energies favour large dipoles more than r²SCAN's do, so it probably exaggerates differences between layers. The slab's free faces can set its gap. The melt's height is fixed by an assumed volume for each oxide, which the added thickness mostly repeats.", "note": "This is one small glass. Its step scatters from glass to glass by 0.6 to 1.2 V, depending on the layer, so only the mean of many is a prediction. A state's shares are as the DFT code divides it among the atoms, and another division would give other shares.", "zero_of_the_shifts": "The blank only adds HfO₂ to HfO₂, which should shift nothing, yet its vacuum step lies 0.26 ± 0.05 V from that of the stack with no layer, for an unknown cause. So the zero of these shifts is unsure by about that much, and those from the blank were mostly more negative than the measured ones.", "threshold_shift_of_all_cells_V": {"mean": -0.97, "standard_error": 0.121, "cells": 117, "mean_from_the_stack_with_no_layer": -0.696}, "r2SCAN": {"vacuum_step_hafnia_less_silica_eV": 0.235, "slab_gap_eV": 3.098, "highest_filled_state_shares": {"Si": 0.0, "O": 0.96, "Hf": 0.04, "C": 0.0, "Ag": 0.0}, "lowest_empty_state_shares": {"Si": 0.06, "O": 0.48, "Hf": 0.03, "C": 0.04, "Ag": 0.39}, "threshold_shift_V": -1.929, "largest_force_left_eV_per_angstrom": 0.527, "dopants": {"Ag": {"effective_coordination_number": 2.7, "oxygen_bond_angstrom": 2.244, "share_of_its_oxygens_on_Si": 0.5, "share_of_its_oxygens_on_Hf": 0.5}, "C": {"effective_coordination_number": 2.3, "oxygen_bond_angstrom": 1.2, "share_of_its_oxygens_on_Si": 0.14, "share_of_its_oxygens_on_Hf": 0.21}}, "Si_O_Si_bridges": 44, "oxygens_on_one_Si": 8, "O_O_bonds": 0}, "structure_from_the_learned_potentials": {"cell_angstrom": [10.5, 10.5, 30.0], "elements": "Si O O O O O Si O O O O O Si Si O Si O O O Si O O O Si O Si Si Si O O Si Si O Si Si Si O O O Si Si O Si O O Si O O O O O Si O Si O O O O Si O Si O Si O O O O O O O O O O O O O O O Hf Hf O O O O O Hf Hf Hf Hf O O O O O O O Hf O Hf Hf O Hf O Hf Hf O O O O O Hf O O O O O O Hf O O O Hf O O Hf Hf O Hf O O Hf O Hf Hf O Hf O O O O O O Hf Hf O C O C O O O O C C C C O O O Ag O O O O Ag", "tags": "110111110011111110000100100001110110001000001000001010101010001011100111111222121221212111212211212222212221112112122112121111122212212211122211111111111111111111111", "positions_angstrom": [[9.782, 2.685, 11.62], [2.316, 5.956, 13.422], [5.498, 1.942, 7.843], [5.638, 7.853, 11.904], [8.386, 2.021, 12.207], [3.694, 7.799, 9.997], [2.548, 6.78, 9.49], [2.407, 2.402, 14.467], [8.62, 5.064, 6.744], [3.021, 6.167, 8.05], [2.938, 1.145, 12.283], [6.941, 3.654, 10.787], [4.989, 8.534, 10.596], [6.879, 2.639, 12.056], [4.641, 5.494, 12.088], [6.757, 6.03, 15.514], [7.408, 5.95, 11.894], [2.45, 4.68, 5.84], [6.457, 4.384, 8.072], [3.416, 8.642, 6.304], [3.221, 0.674, 7.483], [8.187, 5.688, 9.369], [1.993, 8.897, 7.1], [6.089, 3.212, 7.021], [8.149, 6.795, 15.637], [8.752, 9.887, 7.366], [2.376, 6.126, 6.535], [6.188, 8.374, 7.855], [5.011, 3.895, 6.018], [3.894, 1.73, 9.958], [3.021, 5.272, 12.131], [4.252, 1.018, 11.355], [9.232, 0.253, 6.066], [8.001, 4.901, 10.761], [1.601, 6.234, 14.878], [0.744, 7.982, 7.627], [3.233, 3.182, 7.836], [9.786, 8.64, 7.538], [1.128, 7.529, 9.161], [7.53, 5.58, 7.859], [8.826, 3.444, 6.645], [0.48, 1.343, 7.683], [0.002, 1.269, 6.124], [3.533, 9.895, 5.274], [2.353, 5.767, 10.73], [3.462, 3.5, 6.237], [7.404, 2.807, 6.173], [4.726, 8.61, 7.238], [8.807, 0.345, 8.685], [3.287, 2.171, 5.33], [6.066, 6.461, 14.098], [3.953, 1.818, 8.385], [0.516, 2.479, 12.63], [2.821, 0.724, 5.877], [2.8, 3.687, 12.153], [9.991, 2.781, 5.717], [5.644, 1.632, 11.953], [9.069, 2.975, 8.187], [5.918, 6.39, 12.512], [6.768, 6.92, 7.437], [9.789, 1.638, 8.744], [0.836, 6.633, 6.697], [2.142, 2.427, 12.916], [7.237, 9.408, 7.192], [4.529, 9.978, 11.078], [10.216, 1.947, 10.256], [9.407, 4.276, 11.345], [3.229, 7.18, 5.623], [1.272, 0.677, 5.363], [1.025, 4.891, 15.645], [6.934, 4.334, 15.46], [6.135, 8.572, 9.455], [0.765, 4.844, 20.382], [8.849, 5.515, 21.066], [8.578, 1.852, 21.09], [10.096, 5.308, 24.677], [2.038, 5.314, 24.716], [7.607, 3.566, 22.908], [0.506, 1.459, 18.364], [0.89, 0.058, 24.297], [2.254, 9.675, 14.941], [10.133, 3.557, 22.719], [2.04, 8.807, 24.716], [5.816, 6.321, 16.75], [4.84, 5.32, 24.658], [8.24, 10.446, 20.311], [3.471, 8.812, 23.182], [3.906, 6.006, 17.139], [3.919, 6.894, 20.245], [3.468, 8.926, 21.01], [4.842, 1.819, 24.66], [9.848, 3.242, 18.479], [10.132, 7.06, 22.72], [4.881, 7.064, 22.699], [9.463, 0.275, 18.882], [6.844, 9.182, 19.689], [8.724, 5.315, 23.204], [5.138, 3.269, 19.537], [8.723, 1.815, 23.204], [0.891, 7.06, 24.298], [7.609, 7.067, 22.908], [6.132, 0.068, 24.291], [4.84, 8.817, 24.656], [2.03, 3.284, 16.193], [0.892, 3.559, 24.298], [2.352, 0.06, 22.898], [4.88, 3.563, 22.703], [7.807, 9.479, 13.846], [0.211, 7.055, 14.786], [3.307, 5.248, 21.182], [6.133, 3.566, 24.291], [3.208, 1.72, 20.942], [8.879, 8.667, 21.098], [7.28, 5.317, 24.721], [0.76, 2.216, 20.33], [2.355, 3.563, 22.901], [10.096, 8.816, 24.676], [9.82, 6.832, 16.801], [3.333, 5.245, 18.869], [2.042, 1.809, 24.716], [2.169, 2.873, 18.224], [6.133, 7.067, 24.288], [0.177, 10.277, 14.106], [1.046, 8.443, 20.124], [7.439, 7.391, 20.181], [10.43, 6.734, 20.256], [0.577, 1.773, 16.432], [3.472, 1.812, 23.184], [7.283, 1.819, 24.726], [7.605, 0.069, 22.91], [2.462, 3.674, 20.084], [7.28, 8.818, 24.722], [3.471, 5.314, 23.184], [2.282, 10.476, 20.712], [2.352, 7.062, 22.897], [8.723, 8.818, 23.202], [0.766, 6.567, 18.334], [6.624, 3.654, 13.366], [8.871, 7.054, 18.854], [4.88, 0.065, 22.703], [10.1, 1.809, 24.672], [10.131, 0.056, 22.717], [1.596, 8.454, 18.168], [9.612, 3.535, 20.616], [0.051, 8.645, 16.952], [1.213, 9.967, 14.534], [1.924, 10.49, 18.724], [5.832, 2.356, 19.439], [6.494, 1.412, 19.32], [5.566, 9.835, 14.331], [7.193, 2.186, 14.948], [1.516, 10.261, 9.988], [6.684, 9.656, 14.09], [8.861, 4.086, 18.18], [1.353, 9.563, 10.898], [6.932, 3.344, 14.628], [2.605, 6.975, 15.916], [5.742, 6.488, 19.923], [3.717, 4.297, 16.212], [9.271, 1.553, 15.3], [1.192, 8.864, 11.808], [3.47, 7.745, 18.407], [7.976, 4.104, 19.082], [8.968, 4.814, 17.176], [9.215, 6.57, 13.282]]}, "structure_after_r2SCAN": {"cell_angstrom": [10.5, 10.5, 30.0], "elements": "Si O O O O O Si O O O O O Si Si O Si O O O Si O O O Si O Si Si Si O O Si Si O Si Si Si O O O Si Si O Si O O Si O O O O O Si O Si O O O O Si O Si O Si O O O O O O O O O O O O O O O Hf Hf O O O O O Hf Hf Hf Hf O O O O O O O Hf O Hf Hf O Hf O Hf Hf O O O O O Hf O O O O O O Hf O O O Hf O O Hf Hf O Hf O O Hf O Hf Hf O Hf O O O O O O Hf Hf O C O C O O O O C C C C O O O Ag O O O O Ag", "tags": "110111110011111110000100100001110110001000001000001010101010001011100111111222121221212111212211212222212221112112122112121111122212212211122211111111111111111111111", "positions_angstrom": [[9.737, 2.673, 11.642], [2.138, 6.007, 13.318], [5.498, 1.942, 7.843], [5.544, 7.859, 11.9], [8.316, 2.019, 12.185], [3.625, 7.822, 10.003], [2.527, 6.753, 9.494], [2.508, 2.088, 14.436], [8.62, 5.064, 6.744], [3.021, 6.167, 8.05], [2.847, 1.095, 12.158], [6.882, 3.677, 10.789], [4.943, 8.537, 10.579], [6.821, 2.672, 12.067], [4.562, 5.487, 12.151], [6.758, 6.179, 15.5], [7.319, 5.978, 11.86], [2.45, 4.68, 5.84], [6.457, 4.384, 8.072], [3.416, 8.642, 6.304], [3.221, 0.674, 7.483], [8.176, 5.679, 9.373], [1.993, 8.897, 7.1], [6.089, 3.212, 7.021], [8.064, 7.061, 15.689], [8.752, 9.887, 7.366], [2.376, 6.126, 6.535], [6.188, 8.374, 7.855], [5.011, 3.895, 6.018], [3.898, 1.776, 9.949], [2.939, 5.241, 12.147], [4.217, 1.033, 11.336], [9.232, 0.253, 6.066], [7.958, 4.915, 10.784], [1.526, 6.007, 14.858], [0.744, 7.982, 7.627], [3.233, 3.182, 7.836], [9.786, 8.64, 7.538], [1.107, 7.498, 9.154], [7.53, 5.58, 7.859], [8.826, 3.444, 6.645], [0.48, 1.343, 7.683], [0.002, 1.269, 6.124], [3.533, 9.895, 5.274], [2.364, 5.681, 10.68], [3.462, 3.5, 6.237], [7.404, 2.807, 6.173], [4.726, 8.61, 7.238], [8.807, 0.345, 8.685], [3.287, 2.171, 5.33], [6.053, 6.561, 14.081], [3.953, 1.818, 8.385], [0.463, 2.416, 12.662], [2.821, 0.724, 5.877], [2.732, 3.657, 12.267], [9.991, 2.781, 5.717], [5.565, 1.685, 11.99], [9.069, 2.975, 8.187], [5.848, 6.398, 12.51], [6.768, 6.92, 7.437], [9.789, 1.638, 8.744], [0.836, 6.633, 6.697], [2.098, 2.325, 12.936], [7.237, 9.408, 7.192], [4.563, 10.019, 11.003], [10.183, 1.96, 10.261], [9.353, 4.263, 11.366], [3.229, 7.18, 5.623], [1.272, 0.677, 5.363], [1.232, 4.488, 15.335], [7.148, 4.529, 15.361], [6.109, 8.534, 9.452], [0.936, 4.894, 20.37], [9.018, 5.509, 21.069], [8.84, 1.825, 21.089], [10.412, 5.26, 24.653], [2.355, 5.266, 24.692], [7.923, 3.518, 22.884], [0.638, 1.438, 18.428], [1.207, 0.01, 24.273], [2.434, 9.699, 15.949], [10.449, 3.51, 22.696], [2.356, 8.76, 24.692], [5.795, 6.336, 16.728], [5.156, 5.272, 24.634], [8.42, 10.394, 20.425], [3.787, 8.765, 23.158], [3.91, 5.914, 17.068], [4.017, 6.866, 20.142], [3.736, 8.87, 20.977], [5.158, 1.771, 24.636], [10.009, 3.266, 18.436], [10.449, 7.012, 22.696], [5.198, 7.017, 22.676], [9.582, 0.269, 18.944], [6.958, 9.126, 20.022], [9.04, 5.268, 23.18], [5.215, 3.245, 19.455], [9.039, 1.768, 23.18], [1.207, 7.013, 24.275], [7.925, 7.02, 22.885], [6.448, 0.02, 24.268], [5.157, 8.769, 24.632], [2.267, 3.065, 16.151], [1.208, 3.512, 24.275], [2.669, 0.012, 22.874], [5.197, 3.515, 22.68], [8.027, 9.327, 13.418], [0.109, 6.753, 15.017], [3.589, 5.187, 21.138], [6.449, 3.519, 24.267], [3.418, 1.657, 20.916], [9.19, 8.61, 21.087], [7.597, 5.27, 24.697], [0.943, 2.274, 20.323], [2.671, 3.515, 22.878], [10.412, 8.768, 24.652], [9.681, 7.026, 16.987], [3.35, 5.229, 18.821], [2.359, 1.761, 24.692], [2.337, 2.802, 18.212], [6.449, 7.02, 24.264], [0.691, 10.079, 14.449], [1.324, 8.394, 20.119], [7.521, 7.299, 20.422], [10.574, 6.792, 20.274], [0.725, 1.633, 16.466], [3.788, 1.764, 23.16], [7.6, 1.771, 24.702], [7.921, 0.021, 22.886], [2.622, 3.667, 20.071], [7.597, 8.771, 24.698], [3.787, 5.267, 23.16], [2.527, 10.401, 20.722], [2.668, 7.015, 22.873], [9.039, 8.77, 23.179], [0.78, 6.648, 18.29], [6.579, 3.702, 13.37], [8.878, 7.106, 18.956], [5.196, 0.018, 22.679], [10.417, 1.762, 24.649], [10.447, 0.008, 22.693], [1.713, 8.49, 18.098], [9.792, 3.55, 20.604], [0.055, 8.764, 16.997], [1.53, 9.896, 15.22], [2.036, 10.47, 18.763], [5.89, 2.314, 19.541], [6.56, 1.363, 19.594], [5.952, 9.879, 14.323], [7.391, 2.362, 14.937], [1.277, 10.162, 10.092], [6.984, 9.595, 13.88], [9.014, 4.122, 18.18], [1.151, 9.444, 10.995], [7.055, 3.498, 14.599], [2.572, 6.764, 15.836], [5.853, 6.521, 19.813], [3.894, 4.163, 16.18], [9.338, 1.94, 15.658], [1.026, 8.722, 11.895], [3.552, 7.708, 18.283], [8.131, 4.112, 19.081], [9.11, 4.887, 17.194], [9.116, 7.012, 13.432]]}, "run_times": ["melt and quench of 2 cells with the learned potential PET-MAD, 64 runs (165 atoms): 2,186 to 5,695 s each on 4 vCPUs (AMD EPYC, Intel Xeon).", "r²SCAN relaxation, 126 runs (165 atoms): 220 to 1,682 s each on 16 vCPUs (AMD EPYC, Intel Xeon).", "HSE06 single point, 4 runs (165 atoms): 579 to 944 s each on 16 vCPUs (AMD EPYC, Intel Xeon)."]}